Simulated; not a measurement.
{"formula": "Rb2AgTaS4", "space_group": "Fddd", "property": "refractive index and optical absorption", "method": {"name": "r²SCAN+rVV10 by independent particles, moved to HSE06's gap, without excitons, local fields, phonons or spin–orbit coupling", "program": "dft", "known_error": "In our tests on 54 crystals with direct gaps over 1.2 eV, it missed the refractive index measured below the gap by 3% on average, while Abbe numbers were about a quarter too high, and absorption near the edge was often only half the measured."}, "notes": ["The onsets share the error of HSE06's gap. In our tests on nine compounds of Cu with an early transition metal, HSE06 was usually too wide, by 0.3 eV on average, and in two such oxides of Ag it was within 0.25.", "Coordinates of k are in the reciprocal axes of the conventional cell.", "The remaining notes are on the crystal's structure and ground state.", "r²SCAN+rVV10 puts Cu's and Ag's filled d levels too high, so such a compound's gap is typically 0.6 to 1.1 eV too narrow, and can close."], "values": {"refractive_index_at_long_wavelengths": 2.1, "electronic_permittivity": 4.42, "refractive_index_at_589_nm": 2.2, "refractive_index_at_589_nm_by_polarisation": {"along a": 2.28, "along b": 2.18, "along c": 2.15}, "birefringence_at_long_wavelengths": 0.11, "birefringence_at_589_nm": 0.127, "abbe_number": 14, "onset_of_direct_absorption_at_1_per_μm_eV": 3.56, "onset_above_band_gap_eV": 0.06, "onset_of_direct_absorption_at_10_per_μm_eV": 3.77, "direct_absorption_at_589_nm_per_μm": 0, "efficiency_of_an_ideal_solar_cell_0.5_μm_thick_by_direct_absorption_percent": 1.1}, "structure": {"origin_choice": 2, "cell": {"a": 5.923, "b": 13.451, "c": 23.282}, "sites": [["Rb", "16g", 0.125, 0.125, 0.4443], ["Ag", "8a", 0.125, 0.125, 0.125], ["Ta", "8b", 0.125, 0.125, 0.625], ["S", "32h", 0.09, 0.274, 0.9322]], "relaxed_in": "r²SCAN+rVV10", "starting_structure": "a measured one from the Crystallography Open Database"}, "ground_state": {"method": "r²SCAN+rVV10", "program": "dft", "energy_above_hull_meV_per_atom": 0, "magnetic_order": "none"}, "notes_on_the_results": {"notes": ["Every transition is moved up by 0.69 eV, which makes the least direct gap 3.50 eV, as in HSE06. That is also its band gap.", "The transition across r²SCAN+rVV10's least direct gap, at a point near k = (0.48, 0, 0), is weak: its Kane energy 2|p|²/m is 0.24 eV, as a mean over polarisations (0.00 along a, 0.71 along b and 0.00 along c). The first transition at that point whose mean Kane energy is 1 eV or more lies 1.09 eV higher.", "Some polarisation reaches 1 per μm at 3.51 eV, and at 4.01 eV all of them do, a spread of 0.50 eV. By axis, it is first reached at 4.01 eV along a, 3.51 eV along b and 3.62 eV along c.", "Up to 11 eV, the mean ε₂, smoothed, has 5 peaks, of which the lowest in energy and the most prominent are 4.6 at 4.2 eV, 5.3 at 4.7 eV, 5.3 at 6.1 eV and 3.9 at 9.1 eV."]}, "run_times": {"this_property": ["HSE06 single point with band energies (16 atoms, 24 k-points, bands at 2 k-points): 34 s on 16 vCPUs (AMD EPYC).", "r²SCAN+rVV10 single point with independent-particle optics, 2 runs (16 atoms, 48 k-points): 32 s (1 k-point for the optics, 45 empty bands) and 9.4 min (92 empty bands) on 4 vCPUs (AMD EPYC).", "Together these used 49 vCPU-minutes."]}}